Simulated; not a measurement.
{"formula": "GaAl3O6", "space_group": "P-1", "property": "point defect", "of": {"defect": "Si on Al's site", "site": ["Al", "2i", 0.2035, 0.7043, 0.1822]}, "method": {"name": "r²SCAN supercell at one k-point, searched from several starting structures in PBEsol, corrected for its size, and set against HSE06's band edges, with the energies of the states that are stable or nearly so from a larger supercell of 240 atoms", "program": "VASP 6.6.1, with our DFT code for the band edges and the permittivity, and pydefect 0.10.1 for the correction", "known_error": "Twenty donors' levels were 0.15 eV from measured ones on average, but the seven deeper than 0.1 eV were 0.4 off and the worst 1.4; formation energies were 0.5 eV off for Schottky and Frenkel pairs, nearly all in halides, and a like calculation of neutral oxygen vacancies was 0.8 eV off; those tests had no larger supercell."}, "notes": ["The remaining notes are on the crystal's structure and ground state.", "The gap in r²SCAN is typically 20 to 30% too narrow, by our tests."], "caution": "Some of these results are doubtful; see the notes after them.", "structure": {"cell": {"a": 5.67, "b": 5.864, "c": 6.13, "alpha": 76.17, "beta": 76.28, "gamma": 89.99}, "sites": [["Ga", "2i", 0.2041, 0.2051, 0.181], ["Al", "2i", 0.2035, 0.7043, 0.1822], ["Al", "2i", 0.3173, 0.0799, 0.6822], ["Al", "2i", 0.3179, 0.579, 0.6813], ["O", "2i", 0.1093, 0.3299, 0.6803], ["O", "2i", 0.1165, 0.8329, 0.6678], ["O", "2i", 0.2577, 0.5078, 0.003], ["O", "2i", 0.2586, 0.9907, 0.0034], ["O", "2i", 0.433, 0.6613, 0.3453], ["O", "2i", 0.4389, 0.1643, 0.3518]], "relaxed_in": "r²SCAN", "starting_structure": "an ordered model of a disordered alloy, made by putting other elements into a structure from the Materials Project or the Crystallography Open Database and relaxing it with the learned potential PET-OMat"}, "values": {"host_band_gap_eV": 5.76, "stable_charges": [1, -1], "further_charges_may_be_stable": true, "transition_levels": [{"charges": "+1/-1", "above_valence_band_eV": 5.67, "below_conduction_band_eV": 0.09}], "formation_energy_with_fermi_level_at_valence_band_top_eV": {"+1": -3.0, "-1": 8.35}, "formation_energy_with_fermi_level_in_mid_gap_eV": -0.12, "growth_for_these_energies": {"favours_the_defect": "most", "chemical_potentials_from_elements_at_0_K_eV": {"Si": -2.4, "Al": -3.23}, "in_equilibrium_with": ["the phases into which the crystal would decompose, in its place", "solid GaO from our own calculations", "solid Al₂SiO₅ from the Materials Project"]}}, "ground_state": {"method": "r²SCAN", "program": "our DFT code", "energy_above_hull_meV_per_atom": 12, "magnetic_order": "none"}, "notes_on_the_results": {"notes": ["Charges from +1 to −1 were calculated, in a supercell of 120 atoms whose images lie 10.2 Å apart. There, at one mean-value k-point, away from Γ, VASP relaxed 51 defect structures with PBEsol, and then, with r²SCAN, the best at each charge that the defect held. A relaxation stops, often at its first step in the second functional, once it is predicted to gain under 4 meV more in the first or 8 meV in the second, and that gain is counted. One that runs out of steps may have up to 50 meV left. The size correction (after Kumagai and Oba) uses a static permittivity of 8.2 to 9.6 by axis. Each of three sites of Al had its own search through the charges. The numbers here are for the site Al1, on which the defect costs least in PBEsol at a charge of +1.", "Aligned by the mean electrostatic potential, HSE06's valence-band top lies 0.90 eV below r²SCAN's, and its conduction-band bottom 0.22 eV above r²SCAN's, whose gap is 4.64 eV with the supercell's settings. Unless it is said below, a deep level stays put while those edges move, so its depth changes by that edge's shift.", "With r²SCAN, VASP also relaxed the states that are stable or nearly so in a larger supercell, of 240 atoms whose images lie 14.1 Å apart, and corrected them likewise. That changed their energies by −0.01 eV at +1 and +0.01 eV at −1. The results include those changes, while the structures and any other state's energy are the first cell's. Counting from the valence-band top, the first cell alone gave (+1/−1) unsettled at 5.66 eV.", "The level (+1/−1) is where those two charges cross, but the charge 0 may be stable between them, since the search for a trapped electron found only one that has at most a quarter of its orbital on any one atom, and whose depth this method can't give. Such a carrier can still be a small polaron that one atom shares with its neighbours. By r²SCAN or r²SCAN+rVV10, with the self-interaction taken out, most that we examined had over two thirds of their orbital on seven atoms. The charge of −1 may not be stable at all, since the state at a charge of 0 may lie lower.", "At a charge of +1, it has 4 O at 1.65 to 1.68 Å, where Al had 4 O at 1.75 to 1.80 Å. At a charge of −1, it has 4 O at 1.67 to 1.83 Å, where Al had 4 O at 1.75 to 1.80 Å, and lies 0.3 Å off the site.", "These energies put the crystal 12 meV per atom above its competing phases of other formulas, which is within the functional's error, so it is taken as level with them, which narrows the chemical potentials' range or fixes them.", "The levels on the other sites are only for information, and are from r²SCAN's energies in the first supercell, counted from HSE06's valence-band top. On Al3 it costs 0.83 eV more in mid-gap, and has (+1/0) at 5.11 eV. On Al2 it costs 0.84 eV more in mid-gap, and has (+1/0) at 5.33 eV.", "These further numbers aren't settled. At a charge of 0 the search for a trapped electron found one that is bound by 0.61 eV, but only 25% of it lies on its leading atom. The distortion that traps the electron costs 2.59 eV, so that its light would peak at 2.56 eV.", "O₂ is taken as no richer than at 1000 K and 1 bar, and all else is at 0 K. With the Fermi level less than 3.00 eV above the valence-band top its energy is below zero, so it would form until it had pushed the Fermi level back.", "The level (+1/−1) lies so near the conduction-band bottom that the charge −1 may not be stable. Only the nearest neighbours are listed, so longer bonds may be left out. An element's sites are numbered in the order in which the structure lists them. HSE06 often makes so wide a gap too narrow, by a few tenths of an eV or, in the widest, by over 2 eV, so levels may lie further from one edge or both than is given, and one just inside the true gap may be missed. The edges' error also passes into the formation energies of charged states, and of those with a shallow or localised carrier."]}, "run_times": {"this_property": ["Our DFT code, r²SCAN single point (20 atoms, 48 k-points): 9 s on 4 vCPUs (Intel Xeon 6975P-C).", "Our DFT code, HSE06 single point with band energies (20 atoms, 36 k-points, bands at 6 k-points): 82 s on 16 vCPUs (AMD EPYC).", "Our DFT code, r²SCAN single point with band energies (20 atoms, 100 k-points, bands at 4 k-points): 10 s on 4 vCPUs (AMD EPYC 9R45).", "Our DFT code, r²SCAN DFPT Γ-point phonons, permittivity and Born charges with their ground state (20 atoms, 48 k-points, further k-points of its own for the field's response): 4 s on one H100 GPU.", "pydefect, finite-size charge corrections, 71 runs: 2 to 5 s each on 4 vCPUs, summing to 3.4 min.", "Its runs, timed or not, include those on the perfect crystal, and any on an element, but not those behind its hull of competing phases."]}}